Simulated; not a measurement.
{"step": "CH2* → CH* + H*", "face": "Ir(111)", "about": "Part of a network of reactions for the thermal atomic layer deposition of Ir on itself. The slab was cut from the crystal at rev-vdW-DF2's lattice (a = 3.859 Å), and is 11.1 Å thick, with its lowest 67% of atoms held. In rev-vdW-DF2's tests of this slab with Cl, CO and an adatom, a finer k-mesh than the energies' moved an energy of adsorption by up to 0.02 eV (1.0%), a wider cell (where the site was the same) by 0.05 eV (2.3%), and more held layers by 0.06 eV (2.9%), where the percentages are of those energies' mean size.", "method": "Plane-wave PAW DFT in our DFT code. rev-vdW-DF2 made the structures and vibrations, from starts that learned potentials proposed, and r²SCAN+rVV10, optB88-vdW and RPBE are single points on those structures. optB88-vdW is close kin to rev-vdW-DF2, so their agreement shows little, and RPBE has no dispersion, so it binds large fragments too weakly. A star marks what is adsorbed. Each fragment is alone in its cell on a clean face, where a film that grows is crowded and rough. Energies are electronic, with no zero-point energy unless they say so. The slab is Ir96, with its lowest 64 atoms held, in a cell of 1.03 nm² by 27.5 Å, with a dipole correction. Its k-mesh is 2×2 shifted for structures and 3×3 shifted for energies, which are extrapolated from a Gaussian smearing of 0.2 eV. Each energy had a search for lower electronic states. rev-vdW-DF2's also tested for a magnet, and the other methods have spin only where it found one. Wavenumbers are with the slab held still, so by the reduced mass the stretch of a bond to one of its atoms is too low, by up to about half where that atom is much the lighter. Reactants and products are each at their lowest found, and apart, from runs that aren't among those timed here. Atoms count as bonded within 1.22 times the sum of their covalent radii plus 0.1 Å, and hollows of different stacking aren't told apart.", "search": "The learned potential PET-MAD began 18 scans and 40 guesses with the bonds half made, and refined the lowest, which it also tried at 24 other places. DFT tried 1 of the lowest paths, and a lower one may exist. Moves between sites and conformers are taken to be faster than the step. One calculator jumped between all these structures, which is the likely cause of any warning on its trajectory's energy.", "known_errors": ["Against 15 barriers of small molecules on Ru, Rh, Ir and NiAl, derived from measurements (three are those of functionals that match molecular beams, one of them RPBE), the mean absolute error was 0.41 eV (46% of the mean size) in rev-vdW-DF2, 0.50 (55%) in r²SCAN+rVV10, 0.35 (39%) in optB88-vdW and 0.16 (18%) in RPBE. On average rev-vdW-DF2 put the 7 from the gas 0.56 eV (77%) too low, the 5 splittings on the surface 0.29 eV (31%) too low and the 3 recombinations 0.28 eV (22%) too high. In rev-vdW-DF2, 29 differences between them of over 0.2 eV (0.87 on average) were 58% off, and 86% had the right sign. So rev-vdW-DF2 missed our pass mark (0.2 eV and 25%, with differences under 50% off and 85% right in sign). RPBE met it. Trends between faces are barely tested. No measured case had a halogen, a precursor or a large ligand, or was on Mo or a silicide.", "A random 162 steps were searched again on PET-MAD alone, about three times as hard and from another seed. In rev-vdW-DF2 its top was over 0.1 eV lower (about 14% of a typical barrier) in 24, and that much higher in 11. Only 10 of the lower ones were converged saddles that lead to the products, and those were at most 0.5 eV lower.", "As a test of the program alone, VASP made r²SCAN+rVV10 single points on the same structures for 1099 steps of smaller fragments without spin. Its barriers differed from our DFT code's by a mean 0.004 eV (0.6% of their mean size), and by at most 0.03."], "outcome": "The top is a saddle that was converged on DFT's forces, with a negative curvature along its mode. DFT relaxations from its two sides gave the structures before and after it. Those could stop at 0.05 eV/Å, so either may be a shelf and no true minimum. The saddle's mode hardly changes the reacting C–H distance, so it's mainly another motion, such as a turn, a slide or an approach to the slab.", "top_above_the_reactants_eV": {"rev-vdW-DF2": 0.07, "r²SCAN+rVV10": 0.06, "optB88-vdW": 0.11, "RPBE": 0.1, "range": "0.05 eV, of values near zero (0.05 eV without RPBE)"}, "reaction_energy_eV": {"rev-vdW-DF2": -0.74, "r²SCAN+rVV10": -0.85, "optB88-vdW": -0.67, "RPBE": -0.67, "range": "0.18 eV, 25% of their mean size (0.18 eV without RPBE)", "signs": "agree"}, "rates": {"about": "By transition-state theory, at kT/h over the highest in free energy of the top and the two sides, with no tunnelling, diffusion or count of equivalent paths. Where two fragments meet, a constant is per site, and is to be multiplied by both coverages. The adsorbate's atoms vibrate harmonically on a rigid slab, with imaginary modes and those under 50 cm⁻¹ raised to that, which understates the entropy of what is loosely bound.", "°C": [200, 300, 400], "forward": {"rev-vdW-DF2_zero_point_change_to_the_top_eV": -0.04, "rev-vdW-DF2_prefactor_over_the_top_at_300_°C_per_s": "3.7e+12", "log10_rate_constant_per_s": {"rev-vdW-DF2": [12.2, 12.3, 12.4], "r²SCAN+rVV10": [12.4, 12.4, 12.5], "optB88-vdW": [11.9, 12.0, 12.1], "RPBE": [11.9, 12.0, 12.1], "range": [0.5, 0.4, 0.4], "range_without_RPBE": [0.5, 0.4, 0.4]}}, "backward": {"rev-vdW-DF2_zero_point_change_to_the_top_eV": 0.05, "rev-vdW-DF2_prefactor_over_the_top_at_300_°C_per_s": "5.5e+12", "log10_rate_constant_per_s": {"rev-vdW-DF2": [3.5, 5.1, 6.3], "r²SCAN+rVV10": [2.5, 4.3, 5.6], "optB88-vdW": [3.9, 5.5, 6.5], "RPBE": [4.0, 5.5, 6.6], "range": [1.5, 1.2, 1.0], "range_without_RPBE": [1.4, 1.2, 0.9]}}}, "in_rev-vdW-DF2": {"apart": {"CH2*": "C to 2 Ir", "CH*": "C to 3 Ir", "H*": "H to 1 Ir"}, "along_the_path": {"before": {"eV_against_the_top_on_the_structures_mesh": -0.07, "parting_C1–H2_Å": 1.1, "bonded": "C to 2 Ir"}, "top": {"eV_against_the_top_on_the_structures_mesh": 0.0, "parting_C1–H2_Å": 1.13, "bonded": "C to 2 Ir"}, "after": {"eV_against_the_top_on_the_structures_mesh": -0.76, "parting_C1–H2_Å": 2.33, "bonded": "C to 3 Ir; H to 1 Ir"}}, "at_the_top": {"bonds_to_the_slab_Å": {"C1–Ir(s)": [2.06, 2.06]}, "own_bonds_Å": {"C1–H2": 1.13, "C1–H3": 1.1}, "bader_charge_e": -0.23, "bader_charges_e": {"C1": -0.33, "H2": 0.02, "H3": 0.09}, "work_function_eV": {"clean": 5.75, "with_it": 5.45}, "d_band_centre_of_the_bonded_atoms_when_clean_eV": -2.13, "largest_move_of_a_slab_atom_Å": 0.11, "wavenumbers_cm-1": "163i 380 515 525 597 825 1332 2593 2945", "structure_Å": "C1 0.00 0.00 1.57; H2 -0.90 -0.52 2.01; H3 0.61 0.35 2.42; Ir(s) 1.06 -0.99 0.10; Ir(s) -0.34 1.41 0.10"}}, "run_times": ["a search for a fragment's poses with the learned potential PET-MAD (99 atoms): 127 s on 16 vCPUs (AMD EPYC).", "a search for a step's saddles with the learned potential PET-MAD (99 atoms): 957 s on 16 vCPUs (AMD EPYC).", "rev-vdW-DF2 search for a saddle and its ends in our DFT code, with the learned potential PET-MAD choosing the steps (99 atoms): 403 s on 16 vCPUs (AMD EPYC).", "rev-vdW-DF2 relaxation of a slab in our DFT code (96 atoms): 58 s on 16 vCPUs (AMD EPYC).", "rev-vdW-DF2 single point on a slab in our DFT code, with a search for lower electronic states, 3 runs (96 to 99 atoms): 30 to 553 s each on 16 vCPUs (AMD EPYC).", "r²SCAN+rVV10 single point on a slab in our DFT code, with a search for lower electronic states, 2 runs (96 to 99 atoms): 206 to 207 s each on 16 vCPUs (AMD EPYC).", "optB88-vdW single point on a slab in our DFT code, with a search for lower electronic states, 2 runs (96 to 99 atoms): 52 to 73 s each on 16 vCPUs (AMD EPYC).", "RPBE single point on a slab in our DFT code, with a search for lower electronic states, 2 runs (96 to 99 atoms): 39 to 65 s each on 16 vCPUs (AMD EPYC).", "rev-vdW-DF2 force constants of an adsorbate by finite differences in our DFT code (99 atoms): 350 s on 16 vCPUs (AMD EPYC)."]}